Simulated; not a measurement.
{"formula": "MgInAlO4", "space_group": "P4_122", "property": "infrared spectrum", "method": {"name": "r²SCAN, from the harmonic vibrations at Γ and the Born charges", "program": "dft", "known_error": "In our tests of r²SCAN on 200 measured infrared and Raman lines of 41 crystals, half of the frequencies were within 1.6% and nine in ten within 7%, soft ones worst, but no intensity was compared with a measurement."}, "notes": ["By symmetry, the optical modes are 9A1 + 10B1 + 11B2, seen in Raman spectra alone; 11A2, seen in infrared spectra alone; and 20E, seen in both Raman and infrared spectra.", "Only a few kinds of bond are examined in naming a mode's motion, so it may also stretch others.", "The lines are at their harmonic, transverse frequencies. Stability away from Γ wasn't calculated. Intensities are areas, averaged over directions and for a mole of the formula as it's written. A relative one has the largest as 100, and is null where symmetry forbids the line. Brackets give the direction of the field that is absorbed. Only the main shares of the kinetic energy are given.", "The remaining notes are on the crystal's structure and ground state.", "The gap in r²SCAN is typically 20 to 30% too narrow, by our tests."], "values": {"infrared_active_lines": 31, "strongest_line_cm-1": 423, "its_intensity_km_per_mol": 1023, "total_intensity_km_per_mol": 4899, "highest_polar_longitudinal_frequency_cm-1": 762, "lines": [{"frequency_cm-1": 120, "symmetry": "B2", "relative_intensity": null, "raman_active": true, "kinetic_energy": "In 80%"}, {"frequency_cm-1": 122, "symmetry": "A2 (∥ c)", "relative_intensity": 0, "raman_active": false, "kinetic_energy": "In 80%"}, {"frequency_cm-1": 127, "symmetry": "B1", "relative_intensity": null, "raman_active": true, "kinetic_energy": "In 78%"}, {"frequency_cm-1": 130, "symmetry": "A1", "relative_intensity": null, "raman_active": true, "kinetic_energy": "In 78%"}, {"frequency_cm-1": 148, "symmetry": "B1", "relative_intensity": null, "raman_active": true, "kinetic_energy": "In 91%"}, {"frequency_cm-1": 155, "symmetry": "E (⊥ c)", "relative_intensity": 0, "raman_active": true, "kinetic_energy": "In 90%"}, {"frequency_cm-1": 160, "symmetry": "E (⊥ c)", "relative_intensity": 0, "raman_active": true, "kinetic_energy": "In 95%"}, {"frequency_cm-1": 180, "symmetry": "A2 (∥ c)", "relative_intensity": 8, "raman_active": false, "kinetic_energy": "In 39%, O 34%"}, {"frequency_cm-1": 189, "symmetry": "E (⊥ c)", "relative_intensity": 13, "raman_active": true, "kinetic_energy": "In 39%, O 33%, Mg 15%"}, {"frequency_cm-1": 208, "symmetry": "B2", "relative_intensity": null, "raman_active": true, "kinetic_energy": "O 39%, Mg 28%, Al 22%"}, {"frequency_cm-1": 211, "symmetry": "A2 (∥ c)", "relative_intensity": 0, "raman_active": false, "kinetic_energy": "O 38%, Mg 28%, Al 22%"}, {"frequency_cm-1": 239, "symmetry": "E (⊥ c)", "relative_intensity": 0, "raman_active": true, "kinetic_energy": "Mg 49%, O 26%, Al 25%"}, {"frequency_cm-1": 242, "symmetry": "B1", "relative_intensity": null, "raman_active": true, "kinetic_energy": "Mg 56%, Al 23%, O 20%"}, {"frequency_cm-1": 282, "symmetry": "A2 (∥ c)", "relative_intensity": 0, "raman_active": false, "kinetic_energy": "O 87%"}, {"frequency_cm-1": 283, "symmetry": "E (⊥ c)", "relative_intensity": 0, "raman_active": true, "kinetic_energy": "O 76%"}, {"frequency_cm-1": 295, "symmetry": "E (⊥ c)", "relative_intensity": 1, "raman_active": true, "kinetic_energy": "O 40%, Mg 39%, Al 20%"}, {"frequency_cm-1": 308, "symmetry": "B2", "relative_intensity": null, "raman_active": true, "kinetic_energy": "Mg 46%, O 43%"}, {"frequency_cm-1": 318, "symmetry": "A1", "relative_intensity": null, "raman_active": true, "kinetic_energy": "O 60%, Mg 30%"}, {"frequency_cm-1": 325, "symmetry": "E (⊥ c)", "relative_intensity": 0, "raman_active": true, "kinetic_energy": "O 52%, Al 26%, Mg 21%"}, {"frequency_cm-1": 335, "symmetry": "B1", "relative_intensity": null, "raman_active": true, "kinetic_energy": "O 59%, Al 22%"}, {"frequency_cm-1": 342, "symmetry": "A2 (∥ c)", "relative_intensity": 8, "raman_active": false, "kinetic_energy": "Mg 50%, O 37%"}, {"frequency_cm-1": 345, "symmetry": "A1", "relative_intensity": null, "raman_active": true, "kinetic_energy": "O 52%, Mg 40%"}, {"frequency_cm-1": 352, "symmetry": "B2", "relative_intensity": null, "raman_active": true, "kinetic_energy": "O 95%"}, {"frequency_cm-1": 358, "symmetry": "B2", "relative_intensity": null, "raman_active": true, "kinetic_energy": "Mg 44%, O 39%, Al 18%"}, {"frequency_cm-1": 359, "symmetry": "E (⊥ c)", "relative_intensity": 0, "raman_active": true, "kinetic_energy": "O 69%, Mg 25%"}, {"frequency_cm-1": 366, "symmetry": "A1", "relative_intensity": null, "raman_active": true, "kinetic_energy": "Al 44%, O 39%"}, {"frequency_cm-1": 383, "symmetry": "B1", "relative_intensity": null, "raman_active": true, "kinetic_energy": "O 72%, Mg 21%"}, {"frequency_cm-1": 393, "symmetry": "E (⊥ c)", "relative_intensity": 0, "raman_active": true, "kinetic_energy": "O 71%, Mg 22%"}, {"frequency_cm-1": 398, "symmetry": "B2", "relative_intensity": null, "raman_active": true, "kinetic_energy": "Al 67%, O 25%", "motion": "stretches Al–O"}, {"frequency_cm-1": 400, "symmetry": "A1", "relative_intensity": null, "raman_active": true, "kinetic_energy": "O 74%, Al 18%", "motion": "stretches Al–O"}, {"frequency_cm-1": 402, "symmetry": "A2 (∥ c)", "relative_intensity": 7, "raman_active": false, "kinetic_energy": "O 83%"}, {"frequency_cm-1": 421, "symmetry": "A2 (∥ c)", "relative_intensity": 38, "raman_active": false, "kinetic_energy": "Mg 55%, O 38%"}, {"frequency_cm-1": 423, "symmetry": "E (⊥ c)", "relative_intensity": 100, "raman_active": true, "kinetic_energy": "Mg 55%, O 33%"}, {"frequency_cm-1": 438, "symmetry": "B1", "relative_intensity": null, "raman_active": true, "kinetic_energy": "O 70%, Al 28%", "motion": "stretches Al–O"}, {"frequency_cm-1": 441, "symmetry": "E (⊥ c)", "relative_intensity": 38, "raman_active": true, "kinetic_energy": "O 72%, Al 18%", "motion": "stretches Al–O"}, {"frequency_cm-1": 450, "symmetry": "B2", "relative_intensity": null, "raman_active": true, "kinetic_energy": "Mg 49%, O 46%"}, {"frequency_cm-1": 468, "symmetry": "A2 (∥ c)", "relative_intensity": 43, "raman_active": false, "kinetic_energy": "Al 49%, O 46%", "motion": "stretches Al–O"}, {"frequency_cm-1": 472, "symmetry": "E (⊥ c)", "relative_intensity": 8, "raman_active": true, "kinetic_energy": "O 50%, Al 41%"}, {"frequency_cm-1": 482, "symmetry": "B1", "relative_intensity": null, "raman_active": true, "kinetic_energy": "O 94%"}, {"frequency_cm-1": 488, "symmetry": "E (⊥ c)", "relative_intensity": 58, "raman_active": true, "kinetic_energy": "Al 51%, O 26%, Mg 18%"}, {"frequency_cm-1": 494, "symmetry": "A2 (∥ c)", "relative_intensity": 5, "raman_active": false, "kinetic_energy": "Al 60%, O 22%"}, {"frequency_cm-1": 497, "symmetry": "E (⊥ c)", "relative_intensity": 2, "raman_active": true, "kinetic_energy": "O 94%", "motion": "stretches Al–O"}, {"frequency_cm-1": 507, "symmetry": "E (⊥ c)", "relative_intensity": 3, "raman_active": true, "kinetic_energy": "O 90%"}, {"frequency_cm-1": 525, "symmetry": "B2", "relative_intensity": null, "raman_active": true, "kinetic_energy": "O 99%"}, {"frequency_cm-1": 533, "symmetry": "A1", "relative_intensity": null, "raman_active": true, "kinetic_energy": "O 97%"}, {"frequency_cm-1": 553, "symmetry": "E (⊥ c)", "relative_intensity": 41, "raman_active": true, "kinetic_energy": "O 66%, Al 24%", "motion": "stretches Al–O"}, {"frequency_cm-1": 555, "symmetry": "B1", "relative_intensity": null, "raman_active": true, "kinetic_energy": "O 77%"}, {"frequency_cm-1": 562, "symmetry": "A1", "relative_intensity": null, "raman_active": true, "kinetic_energy": "O 75%, Al 20%"}, {"frequency_cm-1": 577, "symmetry": "B2", "relative_intensity": null, "raman_active": true, "kinetic_energy": "Al 73%, Mg 20%", "motion": "stretches Al–O"}, {"frequency_cm-1": 585, "symmetry": "B1", "relative_intensity": null, "raman_active": true, "kinetic_energy": "O 93%"}, {"frequency_cm-1": 592, "symmetry": "A2 (∥ c)", "relative_intensity": 36, "raman_active": false, "kinetic_energy": "O 84%", "motion": "stretches Al–O"}, {"frequency_cm-1": 615, "symmetry": "A1", "relative_intensity": null, "raman_active": true, "kinetic_energy": "O 93%", "motion": "stretches Al–O"}, {"frequency_cm-1": 615, "symmetry": "B2", "relative_intensity": null, "raman_active": true, "kinetic_energy": "O 95%"}, {"frequency_cm-1": 618, "symmetry": "A2 (∥ c)", "relative_intensity": 13, "raman_active": false, "kinetic_energy": "O 90%"}, {"frequency_cm-1": 619, "symmetry": "E (⊥ c)", "relative_intensity": 21, "raman_active": true, "kinetic_energy": "O 94%"}, {"frequency_cm-1": 631, "symmetry": "E (⊥ c)", "relative_intensity": 35, "raman_active": true, "kinetic_energy": "O 82%, Al 15%", "motion": "stretches Al–O"}, {"frequency_cm-1": 646, "symmetry": "B1", "relative_intensity": null, "raman_active": true, "kinetic_energy": "O 97%"}, {"frequency_cm-1": 687, "symmetry": "E (⊥ c)", "relative_intensity": 0, "raman_active": true, "kinetic_energy": "O 90%"}, {"frequency_cm-1": 739, "symmetry": "B2", "relative_intensity": null, "raman_active": true, "kinetic_energy": "O 99%"}, {"frequency_cm-1": 747, "symmetry": "E (⊥ c)", "relative_intensity": 0, "raman_active": true, "kinetic_energy": "O 94%"}, {"frequency_cm-1": 750, "symmetry": "A1", "relative_intensity": null, "raman_active": true, "kinetic_energy": "O 100%"}]}, "structure": {"cell": {"a": 6.01, "c": 8.382}, "sites": [["Mg", "4a", 0, 0.2541, 0], ["In", "4c", 0.2503, 0.2503, 0.375], ["Al", "4b", 0.5, 0.2535, 0], ["O", "8d", 0.039, 0.2668, 0.7528], ["O", "8d", 0.2671, 0.4764, 0.9782]], "relaxed_in": "r²SCAN", "starting_structure": "a calculated one from the Open Quantum Materials Database"}, "ground_state": {"method": "r²SCAN", "program": "dft", "energy_above_hull_meV_per_atom": 26, "magnetic_order": "none"}, "notes_on_the_results": {"notes": ["The Born charges, as means over directions and each element's atoms, are 2.09 for Mg, 2.94 for In, 3.11 for Al and −2.03 for O. A line's dipole needn't follow from the mean Born charges, since their principal values run from −2.46 to −1.69 for O."]}, "run_times": {"this_property": ["r²SCAN DFPT Γ-point phonons, permittivity and Born charges with their ground state (28 atoms, 36 k-points, further k-points of its own for the field's response): 42 s on 16 vCPUs (AMD EPYC)."]}}